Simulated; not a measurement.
{"series": "Loss of Cl from GeClZ3 as a radical, in the gas", "what_changes": "the ligand Z, which stays", "about": "These values are gathered from the members' own records, and the series may have further members that aren't given here. A pair of members is compared in the methods that have both. The methods disagree on it if two put it in opposite orders, each by more than any stated margin, and it's otherwise too close to tell if one is within that margin. Signs are counted likewise. A percentage is null where the mean size is within the margin. Agreement between methods doesn't show that they're right.", "quantities": [{"quantity": "the reaction's enthalpy at 298 K, in kJ/mol", "methods_and_checks": ["Single points, in Gaussian bases, on PBE0-D3(BJ) structures, with shared vibrational and spin–orbit terms. CCSD(T) is in a triple-zeta basis, with MP2's correction to quadruple zeta. A member may never have been made. The check that follows covers only the members that are marked as within it. On 36 measured main-group bond enthalpies (nearly all to H, halogens or alkyls, and none of them to Ga or In), ωB97M-V is off by a mean of 10 kJ/mol (3.1%), and passes the marks that were set beforehand."], "members": [{"member": "GeH3Cl (Z = H)", "note": "It's within the check.", "ωB97M-V": 400.2, "PBE0-D3(BJ)": 398.0, "r²SCAN-D4": 395.4, "ωB97M(2)": 402.3, "CCSD(T)": 395.7}, {"member": "GeMe3Cl (Z = Me)", "note": "It's within the check.", "ωB97M-V": 437.9, "PBE0-D3(BJ)": 433.1, "r²SCAN-D4": 432.1, "ωB97M(2)": 439.9, "CCSD(T)": 433.8}, {"member": "GeF3Cl (Z = F)", "note": "It's within the check.", "ωB97M-V": 386.8, "PBE0-D3(BJ)": 384.6, "r²SCAN-D4": 384.0, "ωB97M(2)": 392.3, "CCSD(T)": 395.8}, {"member": "GeCl4 (Z = Cl)", "note": "It's within the check.", "ωB97M-V": 367.5, "PBE0-D3(BJ)": 362.4, "r²SCAN-D4": 359.3, "ωB97M(2)": 374.8, "CCSD(T)": 371.3}, {"member": "GeCl(NH2)3 (Z = NH2, amido)", "note": "It's within the check.", "ωB97M-V": 414.9, "PBE0-D3(BJ)": 409.2, "r²SCAN-D4": 403.1, "ωB97M(2)": 417.7, "CCSD(T)": 413.6}, {"member": "GeCl(NMe2)3 (Z = NMe2, dimethylamido)", "note": "It's within the check.", "ωB97M-V": 414.9, "PBE0-D3(BJ)": 404.0, "r²SCAN-D4": 391.8, "ωB97M(2)": 415.5, "CCSD(T)": 411.6}, {"member": "GeCl(OH)3 (Z = OH, hydroxo)", "note": "It's within the check.", "ωB97M-V": 400.1, "PBE0-D3(BJ)": 396.9, "r²SCAN-D4": 393.4, "ωB97M(2)": 404.6, "CCSD(T)": 405.2}, {"member": "GeCl(OiPr)3 (Z = OiPr, isopropoxo)", "note": "It's within the check.", "ωB97M-V": 410.9, "PBE0-D3(BJ)": 406.6, "r²SCAN-D4": 400.7, "ωB97M(2)": 414.9}], "agreement": {"margin": 4.0, "all methods": {"on_each_member's_sign": {"agree": 8, "disagree": 0}, "on_each_pair's_order": {"agree": 21, "disagree": 0, "too_close_to_tell": 7}}, "PBE0-D3(BJ) against ωB97M-V": {"on_each_member's_sign": {"agree": 8, "disagree": 0}, "on_each_pair's_order": {"agree": 24, "disagree": 0, "too_close_to_tell": 4}, "mean_difference": -4.8, "mean_absolute_difference_as_percent_of_the_mean_size": 1.2, "mean_absolute_difference_in_changes_between_members_as_percent_of_their_mean_size": 12.3}, "r²SCAN-D4 against ωB97M-V": {"on_each_member's_sign": {"agree": 8, "disagree": 0}, "on_each_pair's_order": {"agree": 22, "disagree": 0, "too_close_to_tell": 6}, "mean_difference": -9.17, "mean_absolute_difference_as_percent_of_the_mean_size": 2.3, "mean_absolute_difference_in_changes_between_members_as_percent_of_their_mean_size": 27.9}, "ωB97M(2) against ωB97M-V": {"on_each_member's_sign": {"agree": 8, "disagree": 0}, "on_each_pair's_order": {"agree": 24, "disagree": 0, "too_close_to_tell": 4}, "mean_difference": 3.6, "mean_absolute_difference_as_percent_of_the_mean_size": 0.9, "mean_absolute_difference_in_changes_between_members_as_percent_of_their_mean_size": 10.6}, "CCSD(T) against ωB97M-V": {"on_each_member's_sign": {"agree": 7, "disagree": 0}, "on_each_pair's_order": {"agree": 18, "disagree": 0, "too_close_to_tell": 3}, "mean_difference": 0.671, "mean_absolute_difference_as_percent_of_the_mean_size": 1.1, "mean_absolute_difference_in_changes_between_members_as_percent_of_their_mean_size": 23.4}}}, {"quantity": "the length of the bond that breaks, in Å", "methods_and_checks": ["Relaxed in PBE0-D3(BJ), in the DFT code. On 33 measured gas-phase bond lengths, PBE0-D3(BJ) is off by a mean of 0.009 Å (0.5%), and passes the marks that were set beforehand."], "members": [{"member": "GeH3Cl (Z = H)", "PBE0-D3(BJ)": 2.154}, {"member": "GeMe3Cl (Z = Me)", "PBE0-D3(BJ)": 2.183}, {"member": "GeF3Cl (Z = F)", "PBE0-D3(BJ)": 2.082}, {"member": "GeCl4 (Z = Cl)", "PBE0-D3(BJ)": 2.113}, {"member": "GeCl(NH2)3 (Z = NH2, amido)", "PBE0-D3(BJ)": 2.188}, {"member": "GeCl(NMe2)3 (Z = NMe2, dimethylamido)", "PBE0-D3(BJ)": 2.191}, {"member": "GeCl(OH)3 (Z = OH, hydroxo)", "PBE0-D3(BJ)": 2.144}, {"member": "GeCl(OiPr)3 (Z = OiPr, isopropoxo)", "PBE0-D3(BJ)": 2.155}]}]}